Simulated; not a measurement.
{"formula": "HfTi5In4", "space_group": "P4/mmm", "property": "magnetic ground state among collinear orders", "method": {"name": "r²SCAN", "program": "dft", "known_error": "On metals with no moment on V to Ni or in an f shell in our tests, it told rightly whether a magnet has a net moment or is an antiferromagnet in 4 of 7, gave moments to 7 of 18 that have no magnetic order, and made weak magnets' moments several times too large. Its competing phases and elements may have used any of our builds. Put on one zero, their energies agreed within 0.13 meV per atom in nine of ten, but about one magnetic run in fifty ended in another state."}, "notes": ["The moments are spins alone, and a site's is that within a sphere whose radius is about 0.4 of its atom's shortest bond.", "A label such as Ti1 counts that element's sites, in the structure's order.", "The values with spin–orbit coupling rest on a further run, with no atom moved and the spins started along c. All the others leave it out.", "r²SCAN can give a metal moments that are too large, or that the real one lacks, and can choose the wrong order."], "caution": "Some of these results are doubtful; see the notes after them.", "structure": {"cell": {"a": 2.997, "c": 21.639}, "sites": [["Hf", "1a", 0, 0, 0], ["Ti", "1d", 0.5, 0.5, 0.5], ["Ti", "2h", 0.5, 0.5, 0.0992], ["Ti", "2h", 0.5, 0.5, 0.3018], ["In", "2g", 0, 0, 0.2018], ["In", "2g", 0, 0, 0.4016]], "relaxed_in": "r²SCAN", "starting_structure": "a calculated one from the Alexandria database"}, "values": {"magnetic_order": "antiferromagnetic", "kind_of_order_is_decided_in_this_method": false, "net_moment_μB_per_formula_unit": 0.0, "site_moments_μB": {"Ti1": [0.4, -0.4], "Ti2": [0.21, -0.21], "Ti3": [1.06, -1.06]}, "with_spin_orbit": {"sizes_of_spin_moments_μB": {"Ti": {"from": 0.21, "to": 1.05}}}, "without_it_on_the_same_k_points": {"sizes_of_spin_moments_μB": {"Ti": {"from": 0.22, "to": 1.05}}}, "list_of_orders": [{"order": "the ground state's order (spins opposed in none of the Ti1–Ti1 pairs at 3.00 Å, none of the Ti3–Ti3 pairs at 3.00 Å, none of the Ti1–Ti1 pairs at 4.24 Å, all of the Ti1–Ti3 pairs at 4.29 Å and all of the Ti2–Ti2 pairs at 4.29 Å)", "energy_meV_per_magnetic_atom": -2.9}, {"order": "parallel spins (0.4 to 1.1 μB on only 3/5 of the Ti)", "energy_meV_per_magnetic_atom": 0}, {"order": "spins opposed in half of the Ti1–Ti1 pairs at 3.00 Å, half of the Ti3–Ti3 pairs at 3.00 Å, all of the Ti1–Ti1 pairs at 4.24 Å, all of the Ti1–Ti3 pairs at 4.29 Å and all of the Ti2–Ti2 pairs at 4.29 Å", "energy_meV_per_magnetic_atom": 0.4}, {"order": "spins opposed in all of the Ti1–Ti1 pairs at 3.00 Å, all of the Ti3–Ti3 pairs at 3.00 Å, none of the Ti1–Ti1 pairs at 4.24 Å, all of the Ti1–Ti3 pairs at 4.29 Å and all of the Ti2–Ti2 pairs at 4.29 Å", "energy_meV_per_magnetic_atom": 13.5}]}, "ground_state": {"method": "r²SCAN", "program": "dft", "energy_above_hull_meV_per_atom": 35}, "notes_on_the_results": {"notes": ["By their coarse meshes of k-points, the list's energies can be several meV off.", "The magnetic order is undecided, since the lowest states are too close to rank with confidence. One of them has a net moment of 1.8 μB per formula unit, and the values are for another. Spins are parallel out to 12.78 Å, and opposed in all of the Ti3–Ti3 pairs at 13.06 Å and in 1/3 at 13.40 Å. That leaves out the Ti atoms with smaller moments. The spins form (001) layers 8.6 to 13.1 Å apart, two up and two down.", "This is the lowest state found from 16 collinear starts. The list's distances and energies, per magnetic atom, are from rougher runs with fewer k-points, on the structure relaxed from parallel spins. With the full k-points, and relaxed only where that promised a gain, this state lies 2.6 meV per magnetic atom below parallel spins. Relaxing this order promised next to no gain, so its structure is the one to which the parallel start relaxed. The list leaves out further states, from +9.1 up. The atoms that count as magnetic here are 2/5 of the Ti."]}}